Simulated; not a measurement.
{"formula": "Ca2Ni7InP3", "space_group": "I-4m2", "property": "electric field gradients and quadrupole couplings", "method": {"name": "r²SCAN", "program": "dft", "known_error": "In our tests on 74 crystals, none a known magnet or with a U, 83 quadrupole couplings lay typically 10% from the measured ones, but small ones can be far off, and in four salts with nearly degenerate d orbitals Fe's Mössbauer splittings were mostly 1.6 to 3 times too large."}, "notes": ["Spin–orbit coupling is left out, which can move the gradients at and beside In. In our tests it moved some heavy elements' by next to nothing, and Bi's in Bi₂Se₃ by over half.", "The gradients are those of the magnetic state, whose order, uneven filling of the orbitals or slight distortion can give a site a gradient or an asymmetry that the structure's symmetry forbids."], "caution": "Some of these results are doubtful; see the notes after them.", "structure": {"cell": {"a": 3.884, "c": 24.498}, "sites": [["Ca", "4e", 0, 0, 0.3365], ["Ni", "2a", 0, 0, 0], ["Ni", "4e", 0, 0, 0.2095], ["Ni", "4f", 0, 0.5, 0.0707], ["Ni", "4f", 0, 0.5, 0.5714], ["In", "2b", 0, 0, 0.5], ["P", "2c", 0, 0.5, 0.25], ["P", "4e", 0, 0, 0.1181]], "relaxed_in": "r²SCAN", "starting_structure": "a guess, made by putting other elements into a structure that a learned potential had relaxed, and scaling its cell"}, "values": {"sites": null}, "ground_state": {"method": "r²SCAN", "program": "dft", "energy_above_hull_meV_per_atom": 10, "magnetic_order": "antiferromagnetic", "kind_of_order_is_decided_in_this_method": false}, "notes_on_the_results": {"notes": ["The gradients are for atoms at rest. Vzz is the tensor's principal value of largest size, in 10²¹ V/m², and η its asymmetry. C_Q is the size of eQVzz/h, for ¹¹⁵In, which has spin 9/2 and Q = +772 mb (Stone, IAEA, INDC(NDS)-0833, 2021). A site's number counts its element's sites in the structure's order. None is given as a value, since a gradient at In didn't settle.", "The gradient at In didn't settle, since its Vzz of about +0.44 changes by 0.16 on a coarser mesh of k-points.", "Vzz at other sites: Ca +1.18, Ni1 +0.26, Ni2 −2.22, Ni3 +0.06, Ni4 +0.97, P1 +2.47, P2 +0.62. Vzz at Ni3 is unsure, since it changes much with the k-points.", "At another element's site that isn't called unsure, a coarser mesh of k-points may change the gradient by up to a quarter, or by 0.04 × 10²¹ V/m² where it is small.", "The remaining notes are on the crystal's structure and ground state.", "The magnetic order is undecided, since the lowest states are too close to rank with confidence. Only some starts reach its moments, and DFT often gives such a metal moments that the real one lacks, so this one's may not be real."]}, "run_times": {"this_property": ["r²SCAN single point with electric field gradients, 2 runs (26 atoms, spin-polarised): 4.6 min (144 k-points) and 8.3 min (507 k-points) on 16 vCPUs (Intel Xeon)."]}}